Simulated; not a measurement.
{"formula": "Ag2Zn", "space_group": "C2/m", "property": "optical response and colour of a metal", "method": {"name": "r²SCAN", "program": "dft", "known_error": "In our tests on 21 metals, its reflectance near 633 nm missed the measured one by 4 percentage points in the median, but by 19 to 28 in copper, TiN and AuAl₂, and in an earlier test by 38 in VN."}, "notes": ["The spectrum is that of independent particles, without local fields or spin–orbit coupling. The free electrons' damping isn't calculated, but taken as 0.1 eV. The transitions between bands are smeared by 0.1 eV, and their lifetimes, which would smooth peaks and dips, are left out.", "A reflectance is a flat surface's at normal incidence, and the colour is that of its mirror reflection in daylight. They and ε are means over polarisations. The film is free-standing and has that mean ε, and the sunlight is AM1.5G. The sphere is far smaller than the wavelength, and a value for a range is a mean over photon energy.", "r²SCAN puts the filled d bands of Ag too high, so any transitions from them begin too low, in a true metal by some tenths of an eV.", "The lowest plasmon is taken as the first energy at which ε₁ rises through zero with an ε₂ under 2, or under 5 if that zero is sharp."], "values": {"unscreened_plasma_energy_of_free_electrons_eV": 8.1, "least_unscreened_plasma_energy_over_polarisations_eV": 7.77, "polarisation_of_plasmon_and_onset": "none, as they are those of the mean ε", "lowest_plasmon_eV": null, "interband_onset_eV": null, "reflectance_percent": {"450 nm": 62, "550 nm": 83, "633 nm": 89, "650 nm": 89}, "permittivity_at_633_nm": {"ε1": -19, "ε2": 5.6}, "interband_ε2": {"0.5 eV": 94, "0.75 eV": 42, "1 eV": 20, "1.25 eV": 16, "1.5 eV": 9.9, "2 eV": 4.6, "3 eV": 6.7, "5 eV": 3.6}, "plasmonic_quality_−ε1/ε2_at_633_nm": 3.4, "colour_CIELAB": {"L*": 93, "a*": 0, "b*": 15, "C*": 15}, "sunlight_absorbed_by_an_opaque_piece_percent": 15, "daylight_through_a_10_nm_film_percent": 43, "width_of_hyperbolic_range_eV": 0.0, "absorption_of_a_small_sphere_in_water_um2_per_um3": {"400 to 700 nm": 22, "700 to 1350 nm": 1.2}, "mean_interband_ε2_from_800_to_2500_nm": 30}, "structure": {"cell": {"a": 9.664, "b": 2.923, "c": 7.444, "beta": 112.9}, "sites": [["Ag", "4i", 0.004, 0, 0.2188], ["Ag", "4i", 0.3394, 0, 0.4171], ["Zn", "4i", 0.3139, 0, 0.9065]], "relaxed_in": "r²SCAN", "starting_structure": "a calculated one from the Alexandria database"}, "ground_state": {"method": "r²SCAN", "program": "dft", "energy_above_hull_meV_per_atom": 16, "magnetic_order": "none"}, "notes_on_the_results": {"notes": ["The free electrons' plasma energy is 8.10 eV (8.4 along b, 8.2 at 13° from a and 7.8 at 36° from c). The mean ε₁ first rises through zero at 7.27 eV, but with an ε₂ of 2.1 that is too damped to count as a plasmon. With such a loss a zero counts only if its width is under a fifth of its energy, and this one's width is 5.68 eV. The mean ε has no plasmon up to 22 eV.", "Up to 8 eV, the mean ε₂ of the transitions between bands has a local peak of 6.8 at 2.9 eV. It is already over 1 at 0.3 eV, the lowest energy that is looked at, so no onset is given.", "At 633 nm, depending on the polarisation, the reflectance runs from 87 to 92%, a contrast of 5 points.", "The absorption of a small sphere of it in water has no strong, clear peak between 0.5 and 5 eV, but rises to 125 μm² per μm³ by 5 eV. The sphere's plasmon needs ε₁ near −3.5 and a small ε₂.", "From 7.11 eV to 7.51 eV, ε₁ is negative for one polarisation and positive for another. But to count as hyperbolic it has to be larger in size than ε₂ in both, and no such range is 0.05 eV wide. Within that stretch it comes nearest at 7.29 eV, where ε is −0.14 + 2.0i at 46° from c and 0.15 + 2.3i along b.", "The remaining notes are on the crystal's structure and ground state.", "The crystal lies 16 meV per atom above another structure of this formula, one from Alexandria in space group P-62m."]}, "run_times": {"this_property": ["r²SCAN single point with independent-particle optics (6 atoms, 735 k-points, 82 bands, k·p interpolation between the k-points): 3.1 min on 4 vCPUs (Intel Xeon)."]}}